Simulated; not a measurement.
{"formula": "BaLaAu3", "space_group": "Cmcm", "property": "Bader charges", "method": {"name": "r²SCAN, with Bader's analysis of the density", "program": "our DFT code", "known_error": "In our tests on over 100 crystals, our DFT code's and VASP's mean charges of an element differed by 0.01 e in the median, and by about 0.3 e at most, in perchlorates, where our DFT code's match a calculation with all the electrons."}, "notes": ["Sites are numbered by element in the order of the structure's list, and are given only where an element's atoms differ by 0.05 e or more.", "A Bader charge is not an oxidation state: in a salt it's usually smaller, and in an alloy it also counts how the atoms share the space.", "Our own script averages the atoms' charges, and gives any maximum of the density on a bond between two like atoms of a non-metal or metalloid to those atoms.", "Electrons between the atoms, as in an electride, count as an atom's unless the density has a maximum there.", "The values leave out spin–orbit coupling."], "structure": {"cell": {"a": 4.169, "b": 29.153, "c": 4.664}, "sites": [["Ba", "4c", 0, 0.0722, 0.25], ["La", "4c", 0, 0.7976, 0.25], ["Au", "4c", 0, 0.3765, 0.25], ["Au", "4c", 0, 0.4732, 0.25], ["Au", "4c", 0, 0.6882, 0.25]], "relaxed_in": "r²SCAN", "starting_structure": "a calculated one from the Alexandria database"}, "values": {"mean_charges_e": {"Ba": 1.35, "La": 1.57, "Au": -0.97}, "charges_of_unlike_sites_e": {"Au1": -0.91, "Au2": -0.74, "Au3": -1.28}, "mean_basin_volumes_Å3": {"Ba": 26.4, "La": 23.6, "Au": 30.6}}, "ground_state": {"method": "r²SCAN", "program": "our DFT code", "energy_above_hull_meV_per_atom": 1, "magnetic_order": "none"}, "run_times": {"this_property": ["Our DFT code, r²SCAN single point with Bader charges (10 atoms, 432 k-points): 18 s on 16 vCPUs (AMD EPYC)."]}}